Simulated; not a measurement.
{"material": "amorphous Ti₀.₆Ca₀.₄O₁.₆ on monolayer MoS₂", "family": "amorphous insulators on monolayer channels", "design": {"channel": "MoS2", "host": "Ti", "guest": "Ca", "share": 0.4, "nitrogen": 0}, "what": "one cell of amorphous Ti₀.₆Ca₀.₄O₁.₆", "formula": "Ca16Ti24O64", "method": "Quenched from the melt with the learned potential PET-MAD, which also gave the vibrations, and relaxed with its cell in r²SCAN (our DFT code). The gap with vibrations is from one snapshot, so its difference from the gap at rest is noisy. A gap is at Γ. It passes over one filled level for every 20 anions, and up to as many empty ones that are spread over fewer than ten atoms. The optical permittivity is from r²SCAN in VASP.", "check_against_measurements": {"summary": "This method failed its check, against 20 barriers for holes by photoemission on MoS₂ and WS₂ of one or more layers. A change of insulator was 1.31 eV off (root mean square), where 0.5 was allowed and predicting no change gives 1.28. The values were 1.0 eV off, and the worst, one each of TiO₂ and ZnO, 2.5 eV. Three changes of channel on silica were 0.95 eV off, against 0.57. Six conduction edges by internal photoemission were from 0.4 eV too low to 1.4 eV too high. These figures are from before hydrogen was tethered to the anions in the melt. The channel's gap, which the barrier for electrons subtracts, is unchecked, as are the density, the permittivity and the bonds.", "properties": {}}, "caveats": ["By our own rule, a cell is partly crystallised if its cations' strongest Bragg peak is over half a perfect crystal's. Glassy ones have 0.15 to 0.4 of it, and some lie between.", "The hybrid's gaps of these glasses can miss those of real films by about 2 eV either way. Silica's is 9.9 eV against a measured 8.9 (Afanas'ev and Stesmans, 2000)."], "quench_ps": 14.4, "partly_crystallised": false, "density_g_cm3": 3.134, "optical_permittivity_zz": 3.699, "gap_ev": {"r2scan": 3.73, "hse06": 5.007, "dielectric_dependent_pbe0": 5.978, "dielectric_dependent_pbe0_with_vibrations": 5.476}, "cations": {"Ca": {"anions_around": 6.188, "median_bond_angstrom": 2.358}, "Ti": {"anions_around": 5.167, "median_bond_angstrom": 1.904}}, "largest_force_left_ev_angstrom": 0.05, "structure_from_learned_potential": {"lattice_angstrom": [[11.563, 0.0, 0.0], [0.0, 11.563, 0.0], [0.0, 0.0, 11.563]], "sites_fractional": [["Ca", 0.2372, 0.8981, 0.8896], ["Ca", 0.4664, 0.268, 0.1839], ["O", 0.6994, 0.9505, 0.339], ["Ti", 0.9108, 0.6266, 0.7978], ["O", 0.6037, 0.2965, 0.8414], ["O", 0.7437, 0.8636, 0.5509], ["O", 0.4554, 0.877, 0.658], ["Ti", 0.8672, 0.0415, 0.9103], ["O", 0.039, 0.4186, 0.5433], ["Ti", 0.036, 0.9821, 0.2035], ["Ca", 0.9168, 0.2106, 0.2685], ["O", 0.6809, 0.86, 0.8341], ["Ti", 0.5762, 0.5572, 0.3843], ["Ti", 0.0463, 0.3928, 0.6991], ["Ca", 0.3984, 0.3238, 0.4587], ["Ca", 0.0063, 0.7048, 0.0418], ["O", 0.8723, 0.7647, 0.3821], ["O", 0.911, 0.9329, 0.8003], ["O", 0.1492, 0.5201, 0.6998], ["O", 0.0592, 0.6227, 0.4401], ["O", 0.7196, 0.0613, 0.0103], ["Ca", 0.4876, 0.9775, 0.0893], ["Ti", 0.1797, 0.2519, 0.2337], ["O", 0.4245, 0.8969, 0.9206], ["Ti", 0.914, 0.2002, 0.5371], ["O", 0.2838, 0.3352, 0.1553], ["O", 0.8307, 0.0712, 0.5163], ["Ti", 0.6082, 0.1477, 0.9032], ["Ti", 0.1745, 0.6784, 0.7455], ["O", 0.2644, 0.466, 0.449], ["O", 0.0106, 0.826, 0.1946], ["O", 0.3037, 0.9638, 0.1653], ["O", 0.7304, 0.1389, 0.2266], ["O", 0.037, 0.1756, 0.4403], ["Ti", 0.0927, 0.1447, 0.7739], ["O", 0.5517, 0.6678, 0.4928], ["Ti", 0.5176, 0.8735, 0.8017], ["Ti", 0.1023, 0.0359, 0.4878], ["O", 0.5473, 0.4334, 0.5423], ["O", 0.2215, 0.0697, 0.8014], ["O", 0.0824, 0.1371, 0.1717], ["O", 0.9729, 0.5981, 0.2181], ["Ti", 0.1603, 0.5384, 0.5303], ["Ti", 0.2828, 0.7626, 0.1491], ["O", 0.5693, 0.0596, 0.5021], ["O", 0.4857, 0.078, 0.2698], ["O", 0.9901, 0.1384, 0.8988], ["Ti", 0.5279, 0.3565, 0.7009], ["O", 0.2896, 0.1852, 0.3345], ["O", 0.6966, 0.2947, 0.6277], ["O", 0.9128, 0.9909, 0.0705], ["O", 0.9403, 0.261, 0.682], ["O", 0.1512, 0.2901, 0.7526], ["Ca", 0.3789, 0.0717, 0.6684], ["O", 0.2456, 0.0206, 0.5291], ["Ca", 0.7004, 0.0307, 0.6606], ["Ti", 0.6856, 0.7057, 0.8641], ["O", 0.5337, 0.7063, 0.8044], ["O", 0.1364, 0.8417, 0.7209], ["O", 0.0689, 0.3532, 0.2751], ["Ti", 0.6812, 0.3517, 0.4846], ["O", 0.7302, 0.5009, 0.4281], ["O", 0.2989, 0.6935, 0.8231], ["Ca", 0.5453, 0.8632, 0.4728], ["O", 0.6753, 0.8734, 0.1274], ["O", 0.5453, 0.0519, 0.793], ["O", 0.1453, 0.9745, 0.3329], ["O", 0.8393, 0.299, 0.4329], ["O", 0.0583, 0.6603, 0.8584], ["Ca", 0.2713, 0.5118, 0.2517], ["Ti", 0.5994, 0.7346, 0.1404], ["Ti", 0.3203, 0.0149, 0.308], ["Ti", 0.8293, 0.912, 0.429], ["O", 0.4245, 0.2596, 0.6448], ["O", 0.5107, 0.1642, 0.023], ["O", 0.4551, 0.7862, 0.1483], ["O", 0.9406, 0.7235, 0.667], ["O", 0.843, 0.6832, 0.9287], ["O", 0.1972, 0.7162, 0.281], ["O", 0.6142, 0.6499, 0.0061], ["O", 0.5952, 0.2637, 0.3812], ["O", 0.0369, 0.0598, 0.6439], ["Ca", 0.7944, 0.3224, 0.7938], ["Ca", 0.4267, 0.5923, 0.9337], ["Ca", 0.7733, 0.6723, 0.5488], ["Ti", 0.6135, 0.0989, 0.3592], ["O", 0.9321, 0.4664, 0.7911], ["O", 0.0115, 0.8961, 0.5071], ["O", 0.7477, 0.6194, 0.7418], ["O", 0.4677, 0.4672, 0.313], ["O", 0.4582, 0.4761, 0.7666], ["O", 0.2463, 0.6706, 0.5873], ["Ca", 0.4376, 0.6343, 0.6507], ["Ca", 0.2226, 0.812, 0.4603], ["O", 0.6287, 0.6512, 0.2685], ["O", 0.1795, 0.8042, 0.0435], ["Ca", 0.9421, 0.4662, 0.375], ["Ti", 0.7707, 0.0016, 0.157], ["Ti", 0.0142, 0.7114, 0.3065], ["Ti", 0.9943, 0.8785, 0.6735], ["O", 0.7688, 0.1311, 0.8194], ["O", 0.3771, 0.891, 0.3796], ["O", 0.3144, 0.6188, 0.0973], ["O", 0.9105, 0.0099, 0.2913]]}, "structure_after_r2scan": {"lattice_angstrom": [[11.238, 0.163, -0.061], [0.163, 11.716, -0.465], [-0.061, -0.465, 11.347]], "sites_fractional": [["Ca", 0.2193, 0.9752, 0.9391], ["Ca", 0.4629, 0.2596, 0.1961], ["O", 0.6985, 0.944, 0.3351], ["Ti", 0.9206, 0.6363, 0.801], ["O", 0.5997, 0.2915, 0.8658], ["O", 0.7495, 0.8545, 0.5412], ["O", 0.4517, 0.8702, 0.6429], ["Ti", 0.8777, 0.0367, 0.9114], ["O", 0.0334, 0.4098, 0.5451], ["Ti", 0.046, 0.9496, 0.1761], ["Ca", 0.9203, 0.1827, 0.2714], ["O", 0.6744, 0.8644, 0.8408], ["Ti", 0.5443, 0.5604, 0.3774], ["Ti", 0.0486, 0.4003, 0.7041], ["Ca", 0.3794, 0.3315, 0.4695], ["Ca", 0.0357, 0.6614, 0.0522], ["O", 0.8701, 0.7596, 0.3659], ["O", 0.8916, 0.9411, 0.7743], ["O", 0.142, 0.5312, 0.7015], ["O", 0.0119, 0.6088, 0.4548], ["O", 0.7338, 0.0575, 0.0135], ["Ca", 0.4831, 0.9725, 0.0921], ["Ti", 0.1818, 0.2227, 0.2113], ["O", 0.407, 0.9109, 0.9141], ["Ti", 0.9119, 0.2004, 0.5398], ["O", 0.2758, 0.3153, 0.1413], ["O", 0.8258, 0.0727, 0.5168], ["Ti", 0.6159, 0.14, 0.9141], ["Ti", 0.1728, 0.7002, 0.749], ["O", 0.2431, 0.4718, 0.4379], ["O", 0.0061, 0.7933, 0.1956], ["O", 0.3013, 0.0581, 0.1536], ["O", 0.729, 0.1252, 0.2363], ["O", 0.0364, 0.1615, 0.4409], ["Ti", 0.1065, 0.1552, 0.7723], ["O", 0.4676, 0.6792, 0.4609], ["Ti", 0.5056, 0.8726, 0.796], ["Ti", 0.1112, 0.024, 0.4772], ["O", 0.5247, 0.4653, 0.5175], ["O", 0.2458, 0.0928, 0.795], ["O", 0.0721, 0.1054, 0.1498], ["O", 0.0197, 0.569, 0.223], ["Ti", 0.1396, 0.5445, 0.533], ["Ti", 0.2814, 0.7648, 0.1777], ["O", 0.5706, 0.0497, 0.5153], ["O", 0.4899, 0.0747, 0.2879], ["O", 0.0204, 0.1108, 0.9009], ["Ti", 0.5271, 0.3508, 0.7335], ["O", 0.2826, 0.197, 0.3429], ["O", 0.679, 0.3516, 0.6504], ["O", 0.9184, 0.9567, 0.0539], ["O", 0.9417, 0.2615, 0.6917], ["O", 0.1553, 0.3037, 0.765], ["Ca", 0.3993, 0.0746, 0.6544], ["O", 0.2695, 0.0145, 0.5015], ["Ca", 0.7156, 0.0094, 0.6715], ["Ti", 0.689, 0.714, 0.8616], ["O", 0.5327, 0.7102, 0.804], ["O", 0.1441, 0.867, 0.7537], ["O", 0.0604, 0.3199, 0.2598], ["Ti", 0.668, 0.376, 0.4911], ["O", 0.719, 0.5068, 0.4213], ["O", 0.3085, 0.6896, 0.8142], ["Ca", 0.5617, 0.8507, 0.4445], ["O", 0.6647, 0.8684, 0.1192], ["O", 0.5509, 0.0471, 0.7941], ["O", 0.1482, 0.9763, 0.3161], ["O", 0.8289, 0.2969, 0.4441], ["O", 0.0685, 0.6756, 0.8693], ["Ca", 0.2386, 0.4953, 0.2364], ["Ti", 0.6006, 0.7282, 0.1378], ["Ti", 0.318, 0.0309, 0.3046], ["Ti", 0.8362, 0.9058, 0.4192], ["O", 0.4276, 0.2648, 0.645], ["O", 0.5173, 0.151, 0.0355], ["O", 0.443, 0.7616, 0.112], ["O", 0.9723, 0.7305, 0.6719], ["O", 0.8489, 0.6876, 0.9352], ["O", 0.2006, 0.7146, 0.3144], ["O", 0.6275, 0.6397, 0.0027], ["O", 0.5848, 0.2647, 0.3999], ["O", 0.0561, 0.0578, 0.6409], ["Ca", 0.7954, 0.3302, 0.8115], ["Ca", 0.4212, 0.6132, 0.9461], ["Ca", 0.8211, 0.6716, 0.5341], ["Ti", 0.6192, 0.0993, 0.3787], ["O", 0.9313, 0.4759, 0.8032], ["O", 0.0212, 0.8897, 0.4985], ["O", 0.763, 0.644, 0.728], ["O", 0.4556, 0.4677, 0.2819], ["O", 0.4628, 0.4832, 0.7823], ["O", 0.2266, 0.678, 0.5861], ["Ca", 0.4317, 0.6203, 0.6491], ["Ca", 0.2958, 0.8067, 0.4752], ["O", 0.6158, 0.669, 0.279], ["O", 0.1854, 0.8598, 0.0946], ["Ca", 0.9382, 0.4458, 0.364], ["Ti", 0.7732, 0.9862, 0.1605], ["Ti", 0.0276, 0.6989, 0.3154], ["Ti", 0.0094, 0.8863, 0.6718], ["O", 0.7796, 0.1408, 0.8331], ["O", 0.3742, 0.8777, 0.3067], ["O", 0.2573, 0.6285, 0.0959], ["O", 0.9101, 0.9854, 0.2778]]}, "run_times": ["r²SCAN and HSE06 on the channel in our DFT code, 2 runs (3 to 12 atoms): 8 to 30 s each on 16 vCPUs (AMD EPYC, Intel Xeon).", "melt, quench and vibrations of the glass with PET-MAD, 6 runs (104 atoms): 1,650 to 1,858 s each on 4 vCPUs (AMD EPYC).", "r²SCAN relaxation of the glass in our DFT code, 6 runs (104 atoms): 216 to 1,390 s each on 16 vCPUs (AMD EPYC, Intel Xeon).", "levels of the glass in our DFT code, once with HSE06 and twice with dielectric-dependent PBE0, 6 runs (104 atoms): 281 to 527 s each on 16 vCPUs (AMD EPYC, Intel Xeon).", "melt and quench of the film with PET-MAD, 16 runs (129 atoms): 1,978 to 2,831 s each on 4 vCPUs (AMD EPYC).", "relaxation of the sheet on the film with PET-MAD and D3, 16 runs (165 atoms): 422 to 698 s each on 4 vCPUs (AMD EPYC).", "r²SCAN+rVV10 relaxation of the stack in our DFT code, 15 runs (165 atoms): 76 to 164 s each on 16 vCPUs (AMD EPYC, Intel Xeon).", "r²SCAN+rVV10 relaxation of the stack in our DFT code, with no result as it stopped with an error, 2 runs: 243 to 334 s each on 16 vCPUs (AMD EPYC)."]}